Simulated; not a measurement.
{"formula": "SrSO4", "space_group": "Cmcm", "property": "refractive index and optical absorption", "method": {"name": "r²SCAN by independent particles, moved to HSE06's gap, without excitons, local fields, phonons or spin–orbit coupling", "program": "dft", "known_error": "In our tests on 54 crystals with direct gaps over 1.2 eV, it missed the refractive index measured below the gap by 3% on average, while Abbe numbers were about a quarter too high, and absorption near the edge was often only half the measured."}, "notes": ["The onsets share the error of HSE06's gap. In our tests on 19 crystals other than halides to which it gave over 6 eV, HSE06 missed the measured gap, mostly an edge of absorption, by 0.65 eV on average, and was usually too narrow.", "The remaining notes are on the crystal's structure and ground state.", "The gap in r²SCAN is typically 20 to 30% too narrow, by our tests."], "structure": {"cell": {"a": 7.275, "b": 6.503, "c": 7.376}, "sites": [["Sr", "4c", 0, 0.1598, 0.25], ["S", "4c", 0, 0.6606, 0.25], ["O", "8f", 0, 0.2037, 0.5887], ["O", "8g", 0.1643, 0.5262, 0.25]], "relaxed_in": "r²SCAN", "starting_structure": "a calculated one from the Alexandria database"}, "values": {"refractive_index_at_long_wavelengths": 1.59, "electronic_permittivity": 2.52, "refractive_index_at_589_nm": 1.6, "refractive_index_at_589_nm_by_polarisation": {"along a": 1.59, "along b": 1.62, "along c": 1.59}, "birefringence_at_long_wavelengths": 0.031, "birefringence_at_589_nm": 0.032, "abbe_number": 83, "onset_of_direct_absorption_at_1_per_μm_eV": 9.25, "onset_above_band_gap_eV": 1.52, "onset_of_direct_absorption_at_10_per_μm_eV": 9.32, "direct_absorption_at_589_nm_per_μm": 0, "efficiency_of_an_ideal_solar_cell_0.5_μm_thick_by_direct_absorption_percent": 0.0}, "measured": ["Measured on SrSO4 (celestine): refractive index 1.624 (at 589 nm, orthorhombic).", "Measured on SrSO4 (phase not stated): refractive index 1.622 (orthorhombic).", "Measured on SrSO4 (orthorhombic): refractive index 1.622 (single value listed).", "Measured on SrSO4 (celestite, Pnma): refractive index 1.63 (at 589 nm).", "Measured on SrSO4 (celestite, Pnma): refractive index 1.62 (at 589 nm, birefringent).", "Measured on SrSO4 (celestine, Pnma): refractive index 1.622.", "Measured on SrSO4 (celestite, Pnma): refractive index 1.6237 (at 589 nm, anisotropic crystal).", "Measured on SrSO4 (celestine, Pnma): size of the birefringence 0.009 (at 589 nm, gamma minus alpha).", "Measured on SrSO4 (celestite, Pnma): size of the birefringence 0.009 (single crystal, at 589 nm)."], "ground_state": {"method": "r²SCAN", "program": "dft", "energy_above_hull_meV_per_atom": 9, "magnetic_order": "none"}, "notes_on_the_results": {"notes": ["Every transition is moved up by 1.16 eV, which makes the least direct gap 8.05 eV, as in HSE06. The band gap in HSE06 is 7.72 eV, and without phonons nothing is absorbed between the two.", "The transition across r²SCAN's least direct gap, at Γ, is forbidden or nearly so: its Kane energy 2|p|²/m is under 0.01 eV. The first transition at that point whose mean Kane energy is 1 eV or more lies 1.44 eV higher.", "Direct absorption that is under 1 per μm, but can still matter in a thick piece, begins at the least direct gap of 8.05 eV.", "The polarisations' onsets lie close together: their spread, from where one reaches 1 per μm to where all do, is 0.03 eV.", "Up to 15 eV, the mean ε₂, smoothed, has peaks of 3.0 at 10.5 eV and 4.5 at 11.9 eV.", "The remaining notes are on the crystal's structure and ground state.", "The crystal lies 9 meV per atom above another structure of this formula, one built by analogy with a form of SrSeO₄, in space group P2_1/c.", "Another structure of this formula, a measured one (COD 9004483) in space group Pnma, lies 7 meV per atom below the crystal."]}, "run_times": {"this_property": ["HSE06 single point (12 atoms, 32 k-points): 8 s on 16 vCPUs (AMD EPYC).", "r²SCAN single point with independent-particle optics, 2 runs (12 atoms, 108 k-points): 11 s (1 k-point for the optics, 38 empty bands) and 2.0 min (53 empty bands) on 4 vCPUs (AMD EPYC).", "Together these used 11 vCPU-minutes."]}}